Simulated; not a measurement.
{"formula": "AlAsS4", "space_group": "I-4", "property": "orbital make-up of the electronic states", "method": {"name": "r²SCAN+rVV10, with Löwdin's projections of the states", "program": "our DFT code", "known_error": "In our tests on 61 crystals, our DFT code and VASP agreed within 0.05 eV on a centre and 1 point on a share nine times in ten, but another choice of orbitals often changes a share by 10 to 60% of itself, and typically moves a centre by 0.1 eV, or by 0.3 for an early metal's d and 0.7 for a metal's p."}, "notes": ["Our DFT code projects the states on free atoms' orbitals, made orthogonal by Löwdin's method, and our own script averages over energy, so counts and shares are approximate.", "A shell's centre is the mean energy of the middle 80% of its filled states, over all its element's atoms, and its marks are the means around their 10% and 90% points. Its count includes its share of the bonds, so a formally empty shell has one too.", "Energies are from the valence-band top, and states are counted down to −17 eV. A shell may have gaps between its marks, so its centre is a mean and needn't be a level. Weight in a distant band can pull a mark far out, and the centre too.", "The shares of the highest filled and the lowest empty state are means over any states that are degenerate with them. Those within 0.3 eV can differ, since a flatter band nearby can outweigh that state.", "The rest of the states lies in shells that aren't named, such as most elements' outer s, or in no orbital, as between the atoms.", "The remaining notes are on the crystal's structure and ground state.", "The gap in r²SCAN+rVV10 is typically 20 to 30% too narrow, by our tests."], "values": {"filled_shells": {"Al 3p": {"electrons_per_atom": 1.6, "centre_eV": null, "lower_mark_eV": null, "upper_mark_eV": -1.4}, "As 4s": {"electrons_per_atom": 1.4, "centre_eV": -12.63, "lower_mark_eV": -15.3, "upper_mark_eV": -8.2}, "As 4p": {"electrons_per_atom": 2.7, "centre_eV": null, "lower_mark_eV": null, "upper_mark_eV": -3.0}, "S 3p": {"electrons_per_atom": 4.5, "centre_eV": -2.08, "lower_mark_eV": -5.5, "upper_mark_eV": -0.3}}, "shares_within_0.3_eV_of_the_valence_band_top_percent": {"S 3p": 96, "Al 3p": 1, "the rest": 3}, "shares_within_0.3_eV_of_the_conduction_band_bottom_percent": {"S 3p": 60, "As 4s": 27, "Al 3p": 4, "As 4p": 1, "the rest": 7}, "shares_of_the_highest_filled_state_percent": {"S 3p": 98, "the rest": 2}, "shares_of_the_lowest_empty_state_percent": {"S 3p": 60, "As 4s": 28, "Al 3p": 5, "the rest": 7}}, "structure": {"cell": {"a": 5.581, "c": 8.996}, "sites": [["Al", "2a", 0, 0, 0], ["As", "2c", 0, 0.5, 0.25], ["S", "8g", 0.235, 0.2663, 0.1214]], "relaxed_in": "r²SCAN+rVV10", "starting_structure": "a calculated one from the Alexandria database"}, "ground_state": {"method": "r²SCAN+rVV10", "program": "our DFT code", "energy_above_hull_meV_per_atom": 80, "magnetic_order": "none"}, "notes_on_the_results": {"notes": ["Part of Al 3p lies far down, among the s bands, which pull its lower mark down to −13.5 eV, and can pull its centre too, which comes out at −6.15 eV, so neither is given as a value.", "Part of As 4p lies far down, among the s bands, which pull its lower mark down to −12.6 eV, and can pull its centre too, which comes out at −6.51 eV, so neither is given as a value."]}, "run_times": {"this_property": ["Our DFT code, r²SCAN+rVV10 single point with density of states (6 atoms, 6×6×6 k-mesh, 13×13×13 k-mesh for the density of states): 18 s on 16 vCPUs (Intel Xeon)."]}}